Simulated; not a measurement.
{"formula": "La6SnGe2Te3", "space_group": "C2/m", "property": "band gap", "method": {"name": "HSE06, without phonons or spin–orbit coupling, but for the values that name the coupling", "program": "dft", "known_error": "In our tests HSE06 closed several narrow gaps, of up to 0.3 eV, and an optical one of 0.75 eV. A zero can also be false where the real crystal has a lower symmetry."}, "notes": ["The calculation keeps the crystal's symmetry, so it could miss a gap that needs orbitals or charges to order, or atoms to pair."], "structure": {"cell": {"a": 19.903, "b": 4.524, "c": 9.165, "beta": 103.94}, "sites": [["La", "4i", 0.1658, 0, 0.1021], ["La", "4i", 0.1728, 0, 0.569], ["La", "4i", 0.4927, 0, 0.7518], ["Sn", "2a", 0, 0, 0], ["Ge", "4i", 0.3322, 0, 0.6648], ["Te", "2c", 0, 0, 0.5], ["Te", "4i", 0.335, 0, 0.1675]], "relaxed_in": "r²SCAN+rVV10", "starting_structure": "a calculated one from the Alexandria database"}, "values": {"band_gap_eV": 0.0, "band_gap_with_spin_orbit_eV": 0.0}, "ground_state": {"method": "r²SCAN+rVV10", "program": "dft", "energy_above_hull_meV_per_atom": 21, "band_gap_eV": 0.0, "band_gap_with_spin_orbit_eV": 0.0, "magnetic_order": "none"}, "notes_on_the_results": {"notes": ["The valence and conduction bands overlap, by at least 0.38 eV.", "When HSE06 is made self-consistent with spin–orbit coupling, any gap is still under 0.05 eV."]}, "run_times": {"this_property": ["HSE06 single point with band energies (12 atoms, 36 k-points, bands at 8 k-points): 43 s on 16 vCPUs (AMD EPYC).", "HSE06+SOC single point with band energies (12 atoms, 36 k-points, bands at 3 k-points): 3.1 min on 32 vCPUs (AMD EPYC).", "Together these used 1.8 vCPU-hours."]}}